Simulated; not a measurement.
{"material": "amorphous B₀.₉Ti₀.₁O₁.₅₅ on GaP", "family": "amorphous insulators on silicon, germanium and other cubic channels", "design": {"channel": "GaP", "host": "B", "guest": "Ti", "share": 0.1, "nitrogen": 0}, "what": "one periodic stack of amorphous B₀.₉Ti₀.₁O₁.₅₅ and GaP(001), with two interfaces", "formula": "Ga48Ti6B52O102P40", "method": "A stack is periodic, with two abrupt interfaces on GaP(001), and has no native oxide, interlayer, hydrogen or fixed charge. Both of the channel's faces end in Ga. The insulator has just enough extra anions to take the electrons of the faces' cut bonds. The insulator was melted and quenched between the faces by the learned potential PET-MAD, with every mass set to 25 u, under restraints that keep the channel whole, its back bonds free of anions, the anions apart and the film unpolarised. Then r²SCAN relaxed it for up to about eight steps at one k-point, with the channel's inner planes held, and lined up the two sides by the potentials at their atoms. The insulator's edges are medians over 6 cells of the glass alone, which PET-MAD quenched and r²SCAN relaxed. They are from PBE0 with 1/ε∞ of exact exchange, in one snapshot of PET-MAD's zero-point and 300 K vibrations. The channel's edges are HSE06's at r²SCAN's lattice, with the valence edge raised as spin–orbit coupling raises r²SCAN's. The code is our DFT code, but for the channel's lattice and spin–orbit shift and the glass's ε∞, which are VASP's.", "check_against_measurements": {"summary": "This method failed its check, against internal photoemission from one group on 12 channels and photoemission from seven groups on silicon. Between channels, a change in the insulator's conduction edge over the channel's valence edge was 0.68 eV off (root mean square), where 0.5 was allowed and predicting no change gives 0.70. A change of insulator was 0.69 eV off for electrons, against 0.64, and 0.87 for holes, against 0.92. Without silica, both were about twice as far off as predicting no change. Against internal photoemission, the conduction edges of insulators other than silica lay 0.5 eV too low on silicon, on average, and 0.5 eV too high on germanium. Barriers for holes were 0.7 eV too high on average, and Al₂O₃'s and HfO₂'s on silicon 0.9 to 2.3 eV too high. Nine of the alloy channels weren't compared, SiGe among them. The channel's gap, which the barrier for electrons subtracts, is unchecked, as are the density, the permittivity and the bonds.", "properties": {}}, "caveats": ["The potential feels no long-range field, and it sets where the ions near the interface end up, and so the interface's dipole. Melting eight pairs again in r²SCAN moved their mean barriers by up to 0.7 eV, and the standard errors leave that out.", "A stack has a gap if r²SCAN gives it over 0.3 eV at its one k-point. The others are averaged in, and the mean is unsound if they are the majority.", "By our own rule, a cell is partly crystallised if its cations' strongest Bragg peak is over half a perfect crystal's. Glassy ones have 0.15 to 0.4 of it, and some lie between.", "The hybrid's gaps of these glasses can miss those of real films by about 2 eV either way. Silica's is 9.9 eV against a measured 8.9 (Afanas'ev and Stesmans, 2000)."], "this_stack": {"electron_barrier_ev": 2.432, "hole_barrier_ev": 4.003, "r2scan_gap_at_one_k_point_ev": 1.689}, "mean_of_all_stacks": {"electron_barrier_ev": 2.242, "hole_barrier_ev": 4.193, "percent_with_a_gap": 90.0}, "partly_crystallised": false, "strongest_bragg_peak_of_the_cations": 0.128, "mean_atom_of_the_channel_faces": {"bonds_to_insulator_anions": 2.125, "bonds_to_insulator_cations": 0.062, "bonds_along_the_face": 0.0, "share_with_under_four_bonds": 0.0}, "largest_force_left_ev_angstrom": 0.075, "quench_ps": 13.8, "structure_from_learned_potential": {"lattice_angstrom": [[10.9, 0.0, 0.0], [0.0, 10.9, 0.0], [0.0, 0.0, 34.863]], "sites_fractional": [["Ga", 0.0161, 0.0031, 0.3868], ["Ga", 0.2319, 0.2429, 0.3887], ["Ga", 0.9701, 0.4725, 0.4003], ["Ga", 0.2611, 0.7593, 0.3814], ["Ga", 0.4911, 0.9821, 0.3955], ["Ga", 0.76, 0.258, 0.3904], ["Ga", 0.4882, 0.481, 0.3886], ["Ga", 0.7716, 0.757, 0.389], ["P", 0.1168, 0.3823, 0.3542], ["P", 0.3784, 0.1222, 0.3553], ["P", 0.128, 0.8771, 0.3465], ["P", 0.3841, 0.6223, 0.3494], ["P", 0.6249, 0.3706, 0.3508], ["P", 0.8759, 0.1231, 0.3517], ["P", 0.6249, 0.8714, 0.3543], ["P", 0.88, 0.6156, 0.3534], ["Ga", 0.0005, 0.2514, 0.3138], ["Ga", 0.2557, 0.0056, 0.3119], ["Ga", 0.9978, 0.745, 0.3125], ["Ga", 0.2462, 0.4993, 0.3136], ["Ga", 0.4994, 0.2468, 0.3134], ["Ga", 0.7496, 0.0009, 0.3136], ["Ga", 0.5051, 0.7506, 0.312], ["Ga", 0.7488, 0.5003, 0.3133], ["P", 0.125, 0.125, 0.2736], ["P", 0.375, 0.375, 0.2736], ["P", 0.125, 0.625, 0.2736], ["P", 0.375, 0.875, 0.2736], ["P", 0.625, 0.125, 0.2736], ["P", 0.875, 0.375, 0.2736], ["P", 0.625, 0.625, 0.2736], ["P", 0.875, 0.875, 0.2736], ["Ga", 0.0, 0.0, 0.2345], ["Ga", 0.25, 0.25, 0.2345], ["Ga", 0.0, 0.5, 0.2345], ["Ga", 0.25, 0.75, 0.2345], ["Ga", 0.5, 0.0, 0.2345], ["Ga", 0.75, 0.25, 0.2345], ["Ga", 0.5, 0.5, 0.2345], ["Ga", 0.75, 0.75, 0.2345], ["P", 0.125, 0.375, 0.1954], ["P", 0.375, 0.125, 0.1954], ["P", 0.125, 0.875, 0.1954], ["P", 0.375, 0.625, 0.1954], ["P", 0.625, 0.375, 0.1954], ["P", 0.875, 0.125, 0.1954], ["P", 0.625, 0.875, 0.1954], ["P", 0.875, 0.625, 0.1954], ["Ga", 0.0, 0.25, 0.1563], ["Ga", 0.25, 0.0, 0.1563], ["Ga", 0.0, 0.75, 0.1563], ["Ga", 0.25, 0.5, 0.1563], ["Ga", 0.5, 0.25, 0.1563], ["Ga", 0.75, 0.0, 0.1563], ["Ga", 0.5, 0.75, 0.1563], ["Ga", 0.75, 0.5, 0.1563], ["P", 0.125, 0.125, 0.1172], ["P", 0.375, 0.375, 0.1172], ["P", 0.125, 0.625, 0.1172], ["P", 0.375, 0.875, 0.1172], ["P", 0.625, 0.125, 0.1172], ["P", 0.875, 0.375, 0.1172], ["P", 0.625, 0.625, 0.1172], ["P", 0.875, 0.875, 0.1172], ["Ga", 0.0014, 0.0014, 0.0806], ["Ga", 0.2502, 0.2541, 0.0768], ["Ga", 0.9964, 0.5007, 0.0782], ["Ga", 0.255, 0.7447, 0.0786], ["Ga", 0.4981, 0.0033, 0.0786], ["Ga", 0.7573, 0.2438, 0.0801], ["Ga", 0.4973, 0.4992, 0.0775], ["Ga", 0.7472, 0.7487, 0.0795], ["P", 0.1258, 0.3855, 0.0382], ["P", 0.3822, 0.1335, 0.0363], ["P", 0.1185, 0.8709, 0.0435], ["P", 0.3731, 0.6222, 0.0359], ["P", 0.6246, 0.3601, 0.0436], ["P", 0.8824, 0.1203, 0.0406], ["P", 0.6232, 0.8728, 0.0423], ["P", 0.86, 0.6191, 0.0393], ["Ga", 0.9906, 0.264, 0.0044], ["Ga", 0.2627, 0.9808, 0.0114], ["Ga", 0.9873, 0.7485, 0.0053], ["Ga", 0.2078, 0.5423, 0.9964], ["Ga", 0.5561, 0.2151, 0.9979], ["Ga", 0.7532, 0.9903, 0.0048], ["Ga", 0.4993, 0.7581, 0.0014], ["Ga", 0.7459, 0.4728, 0.0035], ["O", 0.6513, 0.1567, 0.4171], ["O", 0.2899, 0.2451, 0.6278], ["O", 0.1661, 0.6497, 0.4063], ["O", 0.6722, 0.7925, 0.5076], ["B", 0.1474, 0.6604, 0.6728], ["B", 0.5268, 0.2503, 0.744], ["B", 0.6999, 0.3583, 0.7713], ["O", 0.1968, 0.1367, 0.5782], ["B", 0.5152, 0.4337, 0.628], ["Ti", 0.1311, 0.111, 0.4612], ["O", 0.7707, 0.0403, 0.4623], ["Ti", 0.2888, 0.9639, 0.8006], ["O", 0.8752, 0.5443, 0.7166], ["O", 0.8648, 0.8652, 0.9814], ["O", 0.655, 0.0126, 0.7927], ["B", 0.1215, 0.6271, 0.4414], ["O", 0.7168, 0.3867, 0.5307], ["O", 0.2535, 0.4547, 0.955], ["B", 0.9129, 0.888, 0.9438], ["O", 0.2371, 0.8308, 0.7658], ["O", 0.9949, 0.2428, 0.9517], ["O", 0.1104, 0.1332, 0.4057], ["B", 0.7683, 0.0114, 0.8097], ["B", 0.9719, 0.5381, 0.8772], ["O", 0.2759, 0.0102, 0.4606], ["B", 0.5688, 0.9256, 0.8027], ["O", 0.6026, 0.2005, 0.6428], ["B", 0.6639, 0.0613, 0.4419], ["O", 0.0796, 0.4833, 0.5352], ["O", 0.1409, 0.7424, 0.703], ["B", 0.8453, 0.1306, 0.4777], ["O", 0.0167, 0.8109, 0.757], ["O", 0.2276, 0.9816, 0.9553], ["O", 0.4767, 0.5493, 0.6191], ["O", 0.5191, 0.3232, 0.9601], ["Ti", 0.8077, 0.7067, 0.4914], ["O", 0.8329, 0.344, 0.9147], ["O", 0.5466, 0.3553, 0.5985], ["O", 0.5361, 0.9995, 0.5359], ["O", 0.2898, 0.4099, 0.8901], ["B", 0.323, 0.9049, 0.4508], ["O", 0.3591, 0.8796, 0.6857], ["B", 0.6255, 0.0523, 0.5589], ["O", 0.1133, 0.8066, 0.5781], ["B", 0.568, 0.2767, 0.6725], ["O", 0.6264, 0.5703, 0.5503], ["O", 0.8524, 0.3675, 0.4164], ["O", 0.4493, 0.4986, 0.9274], ["O", 0.9418, 0.6497, 0.8882], ["O", 0.5864, 0.7306, 0.9584], ["O", 0.5246, 0.3938, 0.6652], ["O", 0.5673, 0.978, 0.4439], ["B", 0.9654, 0.4951, 0.5182], ["O", 0.7311, 0.9864, 0.5625], ["O", 0.803, 0.3253, 0.7904], ["B", 0.5325, 0.4401, 0.9499], ["O", 0.8125, 0.2512, 0.8544], ["O", 0.5948, 0.2898, 0.7743], ["Ti", 0.4765, 0.6002, 0.5692], ["B", 0.2043, 0.2212, 0.8384], ["O", 0.0261, 0.5486, 0.4454], ["O", 0.3486, 0.853, 0.9142], ["O", 0.0539, 0.9435, 0.4392], ["O", 0.1657, 0.5414, 0.6823], ["O", 0.8736, 0.8373, 0.9125], ["O", 0.7668, 0.6438, 0.9283], ["B", 0.6765, 0.4991, 0.523], ["B", 0.8498, 0.9994, 0.574], ["O", 0.4608, 0.7603, 0.552], ["O", 0.1134, 0.9342, 0.8071], ["B", 0.976, 0.3506, 0.6191], ["O", 0.6025, 0.8306, 0.8263], ["O", 0.9448, 0.0677, 0.6616], ["O", 0.8406, 0.1129, 0.8042], ["O", 0.204, 0.3576, 0.5759], ["B", 0.9129, 0.1396, 0.6311], ["B", 0.6616, 0.6413, 0.9466], ["O", 0.1772, 0.6885, 0.4727], ["O", 0.7348, 0.6756, 0.7306], ["O", 0.8838, 0.0978, 0.5956], ["B", 0.8961, 0.3169, 0.9462], ["O", 0.1419, 0.6965, 0.6353], ["B", 0.3273, 0.3474, 0.4478], ["B", 0.7608, 0.5505, 0.7349], ["B", 0.2571, 0.2496, 0.6657], ["Ti", 0.2432, 0.9, 0.7135], ["O", 0.357, 0.8689, 0.4138], ["O", 0.7838, 0.2132, 0.5003], ["O", 0.0144, 0.967, 0.9466], ["O", 0.5816, 0.2374, 0.7089], ["O", 0.2388, 0.2597, 0.4434], ["O", 0.1194, 0.9818, 0.5377], ["O", 0.155, 0.9321, 0.8938], ["B", 0.2299, 0.2475, 0.5931], ["O", 0.6911, 0.4663, 0.7518], ["O", 0.7424, 0.6776, 0.4378], ["O", 0.3157, 0.8918, 0.8488], ["B", 0.3273, 0.8978, 0.9487], ["B", 0.8097, 0.3299, 0.5104], ["Ti", 0.5204, 0.8527, 0.5136], ["O", 0.9292, 0.9108, 0.5622], ["O", 0.3569, 0.8173, 0.4802], ["B", 0.1016, 0.7989, 0.617], ["B", 0.8483, 0.3494, 0.8752], ["O", 0.1046, 0.6628, 0.9808], ["O", 0.0557, 0.9371, 0.7017], ["O", 0.6012, 0.1611, 0.5755], ["B", 0.8176, 0.2291, 0.8154], ["O", 0.2623, 0.1335, 0.8256], ["O", 0.3841, 0.4984, 0.5407], ["B", 0.0551, 0.9021, 0.5598], ["O", 0.6528, 0.0951, 0.9797], ["B", 0.1733, 0.4119, 0.8765], ["O", 0.3807, 0.875, 0.9834], ["B", 0.272, 0.8912, 0.8834], ["B", 0.3301, 0.1483, 0.7287], ["B", 0.8501, 0.671, 0.7129], ["O", 0.8856, 0.8684, 0.4082], ["O", 0.9161, 0.389, 0.5032], ["O", 0.1757, 0.1706, 0.5104], ["O", 0.4518, 0.9448, 0.7912], ["O", 0.6944, 0.5512, 0.4862], ["B", 0.8295, 0.7176, 0.8974], ["O", 0.3728, 0.3852, 0.4132], ["B", 0.6625, 0.5834, 0.4484], ["B", 0.329, 0.4563, 0.9249], ["O", 0.3152, 0.1711, 0.6902], ["B", 0.0248, 0.8064, 0.7163], ["O", 0.094, 0.5013, 0.8841], ["O", 0.3768, 0.6048, 0.4827], ["O", 0.9135, 0.263, 0.6387], ["B", 0.7191, 0.8253, 0.8422], ["O", 0.2704, 0.0521, 0.7452], ["O", 0.0332, 0.4432, 0.6388], ["O", 0.8597, 0.3685, 0.9822], ["B", 0.1117, 0.8546, 0.778], ["O", 0.9028, 0.6041, 0.5205], ["O", 0.8029, 0.9171, 0.833], ["O", 0.7452, 0.7348, 0.8669], ["O", 0.1412, 0.3111, 0.8521], ["B", 0.5847, 0.2373, 0.6056], ["O", 0.3596, 0.3858, 0.4837], ["O", 0.9878, 0.3472, 0.5801], ["O", 0.1702, 0.3278, 0.6793], ["B", 0.0144, 0.9655, 0.6653], ["B", 0.1219, 0.4369, 0.6663], ["O", 0.5687, 0.5406, 0.43], ["O", 0.8964, 0.4526, 0.8599], ["B", 0.3699, 0.4937, 0.502], ["O", 0.9672, 0.1344, 0.4734], ["O", 0.6336, 0.5154, 0.9629], ["B", 0.1243, 0.9616, 0.9298], ["B", 0.164, 0.0998, 0.5415], ["O", 0.9189, 0.8138, 0.4746], ["O", 0.4088, 0.2159, 0.7508], ["B", 0.299, 0.6997, 0.4787], ["B", 0.9509, 0.8747, 0.4422], ["O", 0.9185, 0.7608, 0.6981], ["B", 0.0925, 0.3958, 0.5628], ["O", 0.0481, 0.8991, 0.6341]]}, "structure_after_r2scan": {"lattice_angstrom": [[10.9, 0.0, 0.0], [0.0, 10.9, 0.0], [0.0, 0.0, 34.863]], "sites_fractional": [["Ga", 0.013, 0.0055, 0.3874], ["Ga", 0.2323, 0.2461, 0.387], ["Ga", 0.9681, 0.4804, 0.399], ["Ga", 0.2635, 0.7572, 0.3826], ["Ga", 0.4883, 0.9855, 0.3941], ["Ga", 0.7593, 0.2668, 0.3883], ["Ga", 0.488, 0.481, 0.3874], ["Ga", 0.7642, 0.7586, 0.3902], ["P", 0.1148, 0.3856, 0.3537], ["P", 0.3767, 0.1236, 0.3543], ["P", 0.1269, 0.8755, 0.3485], ["P", 0.3847, 0.6238, 0.3488], ["P", 0.6241, 0.3749, 0.3488], ["P", 0.8747, 0.1249, 0.3517], ["P", 0.6218, 0.8726, 0.3537], ["P", 0.8753, 0.6202, 0.3534], ["Ga", 0.0006, 0.2518, 0.3136], ["Ga", 0.2535, 0.0035, 0.3123], ["Ga", 0.9977, 0.7461, 0.3129], ["Ga", 0.2464, 0.4999, 0.3134], ["Ga", 0.4991, 0.2469, 0.3128], ["Ga", 0.7494, 0.0007, 0.3136], ["Ga", 0.5051, 0.7512, 0.3114], ["Ga", 0.7498, 0.5024, 0.3124], ["P", 0.125, 0.125, 0.2736], ["P", 0.375, 0.375, 0.2736], ["P", 0.125, 0.625, 0.2736], ["P", 0.375, 0.875, 0.2736], ["P", 0.625, 0.125, 0.2736], ["P", 0.875, 0.375, 0.2736], ["P", 0.625, 0.625, 0.2736], ["P", 0.875, 0.875, 0.2736], ["Ga", 0.0, 0.0, 0.2345], ["Ga", 0.25, 0.25, 0.2345], ["Ga", 0.0, 0.5, 0.2345], ["Ga", 0.25, 0.75, 0.2345], ["Ga", 0.5, 0.0, 0.2345], ["Ga", 0.75, 0.25, 0.2345], ["Ga", 0.5, 0.5, 0.2345], ["Ga", 0.75, 0.75, 0.2345], ["P", 0.125, 0.375, 0.1954], ["P", 0.375, 0.125, 0.1954], ["P", 0.125, 0.875, 0.1954], ["P", 0.375, 0.625, 0.1954], ["P", 0.625, 0.375, 0.1954], ["P", 0.875, 0.125, 0.1954], ["P", 0.625, 0.875, 0.1954], ["P", 0.875, 0.625, 0.1954], ["Ga", 0.0, 0.25, 0.1563], ["Ga", 0.25, 0.0, 0.1563], ["Ga", 0.0, 0.75, 0.1563], ["Ga", 0.25, 0.5, 0.1563], ["Ga", 0.5, 0.25, 0.1563], ["Ga", 0.75, 0.0, 0.1563], ["Ga", 0.5, 0.75, 0.1563], ["Ga", 0.75, 0.5, 0.1563], ["P", 0.125, 0.125, 0.1172], ["P", 0.375, 0.375, 0.1172], ["P", 0.125, 0.625, 0.1172], ["P", 0.375, 0.875, 0.1172], ["P", 0.625, 0.125, 0.1172], ["P", 0.875, 0.375, 0.1172], ["P", 0.625, 0.625, 0.1172], ["P", 0.875, 0.875, 0.1172], ["Ga", 0.0003, 0.0023, 0.0803], ["Ga", 0.2504, 0.255, 0.0763], ["Ga", 0.9973, 0.5004, 0.0776], ["Ga", 0.2545, 0.7453, 0.0781], ["Ga", 0.4976, 0.0039, 0.0782], ["Ga", 0.7555, 0.2456, 0.0796], ["Ga", 0.4959, 0.5002, 0.0769], ["Ga", 0.7469, 0.7494, 0.0793], ["P", 0.127, 0.3864, 0.0365], ["P", 0.384, 0.1358, 0.0354], ["P", 0.1181, 0.8721, 0.0427], ["P", 0.372, 0.6238, 0.0342], ["P", 0.6246, 0.3635, 0.0423], ["P", 0.8804, 0.1212, 0.0396], ["P", 0.6229, 0.874, 0.0415], ["P", 0.8617, 0.622, 0.0386], ["Ga", 0.9894, 0.2641, 0.0034], ["Ga", 0.263, 0.983, 0.011], ["Ga", 0.9879, 0.7519, 0.0036], ["Ga", 0.2062, 0.5446, 0.9938], ["Ga", 0.5564, 0.2208, 0.9957], ["Ga", 0.75, 0.9932, 0.0033], ["Ga", 0.4993, 0.761, 0.9998], ["Ga", 0.7478, 0.4777, 0.0025], ["O", 0.6433, 0.1754, 0.4143], ["O", 0.2713, 0.2527, 0.6276], ["O", 0.1821, 0.6402, 0.4089], ["O", 0.6391, 0.8072, 0.5109], ["B", 0.118, 0.6882, 0.67], ["B", 0.5155, 0.2535, 0.7436], ["B", 0.6952, 0.364, 0.7658], ["O", 0.1701, 0.1573, 0.5768], ["B", 0.4843, 0.4395, 0.6325], ["Ti", 0.1243, 0.1229, 0.46], ["O", 0.7754, 0.064, 0.4562], ["Ti", 0.2801, 0.9867, 0.7993], ["O", 0.8751, 0.5874, 0.736], ["O", 0.8641, 0.8681, 0.9798], ["O", 0.6388, 0.0338, 0.7889], ["B", 0.1166, 0.6336, 0.4417], ["O", 0.6989, 0.397, 0.5301], ["O", 0.2532, 0.4666, 0.9506], ["B", 0.9067, 0.8956, 0.9421], ["O", 0.2289, 0.8513, 0.7633], ["O", 0.9986, 0.2499, 0.9502], ["O", 0.1149, 0.1323, 0.4037], ["B", 0.7493, 0.0368, 0.8078], ["B", 0.9766, 0.5705, 0.8713], ["O", 0.265, 0.0133, 0.4595], ["B", 0.5543, 0.9437, 0.7979], ["O", 0.5717, 0.204, 0.641], ["B", 0.6625, 0.0789, 0.438], ["O", 0.0482, 0.5069, 0.5423], ["O", 0.1163, 0.7654, 0.7013], ["B", 0.8429, 0.1554, 0.4738], ["O", 0.007, 0.8335, 0.7577], ["O", 0.2238, 0.9849, 0.9548], ["O", 0.4433, 0.5548, 0.6244], ["O", 0.5222, 0.3321, 0.9581], ["Ti", 0.7788, 0.729, 0.4938], ["O", 0.8513, 0.371, 0.9131], ["O", 0.5191, 0.3711, 0.6006], ["O", 0.4853, 0.9998, 0.5416], ["O", 0.2962, 0.4501, 0.8845], ["B", 0.3177, 0.9105, 0.4509], ["O", 0.3119, 0.9256, 0.6774], ["B", 0.5748, 0.0612, 0.5622], ["O", 0.0728, 0.8482, 0.5781], ["B", 0.5408, 0.2729, 0.6728], ["O", 0.6158, 0.5782, 0.5555], ["O", 0.8515, 0.3746, 0.4146], ["O", 0.4543, 0.5116, 0.9266], ["O", 0.9344, 0.6792, 0.8813], ["O", 0.5889, 0.738, 0.9569], ["O", 0.4917, 0.3896, 0.6682], ["O", 0.5719, 0.9909, 0.4403], ["B", 0.9402, 0.5172, 0.5218], ["O", 0.6812, 0.9983, 0.5676], ["O", 0.7915, 0.3515, 0.7899], ["B", 0.5357, 0.4498, 0.9489], ["O", 0.8206, 0.2761, 0.8535], ["O", 0.5895, 0.2987, 0.7716], ["Ti", 0.4607, 0.5899, 0.5732], ["B", 0.2059, 0.2596, 0.8319], ["O", 0.0142, 0.5651, 0.4435], ["O", 0.3497, 0.8689, 0.9119], ["O", 0.033, 0.9594, 0.4417], ["O", 0.1412, 0.5677, 0.6769], ["O", 0.8572, 0.855, 0.9106], ["O", 0.762, 0.6526, 0.9224], ["B", 0.6586, 0.5117, 0.5257], ["B", 0.7999, 0.0221, 0.5776], ["O", 0.43, 0.7489, 0.5581], ["O", 0.1125, 0.9424, 0.8088], ["B", 0.932, 0.3716, 0.6233], ["O", 0.5891, 0.848, 0.821], ["O", 0.9024, 0.0924, 0.6656], ["O", 0.8204, 0.1387, 0.802], ["O", 0.1728, 0.3775, 0.581], ["B", 0.8624, 0.1621, 0.6354], ["B", 0.6634, 0.6493, 0.9441], ["O", 0.1633, 0.7015, 0.4732], ["O", 0.7233, 0.6347, 0.699], ["O", 0.827, 0.1183, 0.601], ["B", 0.9043, 0.3296, 0.945], ["O", 0.1016, 0.7281, 0.6332], ["B", 0.3246, 0.3517, 0.4456], ["B", 0.7591, 0.5438, 0.7253], ["B", 0.2349, 0.2756, 0.6647], ["Ti", 0.2134, 0.9282, 0.7118], ["O", 0.3573, 0.8717, 0.4147], ["O", 0.7755, 0.2306, 0.4974], ["O", 0.0113, 0.9709, 0.9444], ["O", 0.5613, 0.2263, 0.7078], ["O", 0.2305, 0.2696, 0.4418], ["O", 0.0719, 0.0174, 0.5352], ["O", 0.1563, 0.9508, 0.892], ["B", 0.2047, 0.2633, 0.5943], ["O", 0.6934, 0.4467, 0.7361], ["O", 0.7271, 0.6871, 0.4402], ["O", 0.3233, 0.933, 0.848], ["B", 0.3254, 0.905, 0.9474], ["B", 0.7949, 0.3463, 0.5098], ["Ti", 0.4845, 0.8492, 0.5216], ["O", 0.8858, 0.9474, 0.5619], ["O", 0.347, 0.8229, 0.4816], ["B", 0.0583, 0.8327, 0.6167], ["B", 0.8607, 0.3748, 0.8737], ["O", 0.1014, 0.6641, 0.978], ["O", 0.0281, 0.9614, 0.7018], ["O", 0.5518, 0.1778, 0.5733], ["B", 0.8099, 0.2552, 0.8149], ["O", 0.2509, 0.1628, 0.8203], ["O", 0.377, 0.4931, 0.5404], ["B", 0.0112, 0.9401, 0.5592], ["O", 0.6521, 0.0995, 0.9777], ["B", 0.1828, 0.4572, 0.8689], ["O", 0.3795, 0.8782, 0.9816], ["B", 0.2755, 0.9172, 0.8822], ["B", 0.3101, 0.174, 0.7295], ["B", 0.8369, 0.6812, 0.7107], ["O", 0.8787, 0.8697, 0.4081], ["O", 0.8991, 0.4115, 0.5044], ["O", 0.1773, 0.1837, 0.5085], ["O", 0.439, 0.9603, 0.784], ["O", 0.6646, 0.57, 0.4897], ["B", 0.8191, 0.7367, 0.8932], ["O", 0.3739, 0.3797, 0.4105], ["B", 0.6475, 0.5915, 0.4504], ["B", 0.3326, 0.4775, 0.9216], ["O", 0.2927, 0.2129, 0.6927], ["B", 0.0031, 0.8278, 0.7174], ["O", 0.1038, 0.5484, 0.8749], ["O", 0.3597, 0.6109, 0.4847], ["O", 0.8631, 0.2868, 0.6418], ["B", 0.7034, 0.8472, 0.8392], ["O", 0.245, 0.0769, 0.7434], ["O", 0.9813, 0.4685, 0.6435], ["O", 0.8618, 0.3729, 0.9813], ["B", 0.107, 0.8691, 0.7779], ["O", 0.8764, 0.6252, 0.5216], ["O", 0.7833, 0.9441, 0.8316], ["O", 0.7308, 0.7561, 0.8634], ["O", 0.1534, 0.359, 0.843], ["B", 0.5495, 0.2491, 0.6049], ["O", 0.3594, 0.3931, 0.4808], ["O", 0.957, 0.363, 0.585], ["O", 0.1402, 0.3526, 0.6726], ["B", 0.9738, 0.9905, 0.6673], ["B", 0.0884, 0.4632, 0.6638], ["O", 0.5637, 0.5403, 0.4296], ["O", 0.9082, 0.4746, 0.8566], ["B", 0.3617, 0.4961, 0.5017], ["O", 0.9646, 0.1683, 0.4695], ["O", 0.6392, 0.5232, 0.9611], ["B", 0.1222, 0.9705, 0.9285], ["B", 0.1413, 0.1227, 0.5397], ["O", 0.8877, 0.8366, 0.4765], ["O", 0.3963, 0.2284, 0.7524], ["B", 0.2846, 0.7071, 0.4803], ["B", 0.9301, 0.8897, 0.4438], ["O", 0.893, 0.7847, 0.7005], ["B", 0.0607, 0.4162, 0.5687], ["O", 0.9962, 0.9255, 0.6348]]}, "definitions": "The barrier for holes is the channel's valence edge less the insulator's, and that for electrons is the insulator's conduction edge less the channel's. By our own rule, the glass's valence edge passes over one filled level for every 20 anions, which in oxides usually puts it 0.2 to 0.7 eV under the highest, and with nitrogen can put it further. Its conduction edge passes over up to as many empty levels that are spread over fewer than ten atoms.", "run_times": ["r²SCAN and HSE06 on the channel's crystal in our DFT code (8 atoms): 15 s on 16 vCPUs (AMD EPYC).", "melt, quench and vibrations of the glass with PET-MAD, 6 runs (130 atoms): 2,050 to 2,421 s each on 4 vCPUs (Intel Xeon).", "r²SCAN relaxation of the glass in our DFT code, 6 runs (130 atoms): 234 to 874 s each on 16 vCPUs (AMD EPYC).", "levels of the glass in our DFT code, once with HSE06 and twice with dielectric-dependent PBE0, 6 runs (130 atoms): 256 to 439 s each on 16 vCPUs (AMD EPYC).", "melt and quench of the insulator on the channel with PET-MAD, 10 runs (248 atoms): 749 to 1,585 s each on 16 vCPUs (AMD EPYC, Intel Xeon).", "r²SCAN relaxation of the stack in our DFT code, 10 runs (248 atoms): 198 to 351 s each on 16 vCPUs (AMD EPYC, Intel Xeon)."]}